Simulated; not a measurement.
{"formula": "Zr8C2N", "space_group": "C2/m", "property": "surface energy and work function", "of": {"face": "(0 0 1)", "termination": "Zr4C, with N at 1.23 Å beneath it as cut"}, "method": {"name": "r²SCAN on a slab", "program": "dft", "known_error": "In our r²SCAN tests, work functions were 0.2 eV too low on average and up to 0.7 (37 faces of 16 crystals), and five elements' mean surface energies within 21% of measurement; compounds' are untested."}, "notes": ["The surface stress is rough: in our test on one face of a metal, it went from 0.8 to 1.9 N/m with the mesh and the thickness.", "The cut breaks 32.2 Zr–Zr (3.06 to 3.40 Å) and 5.0 Zr–C (2.47 Å) bonds per nm², for the two new faces together.", "The slab is bare and stoichiometric. A learned potential (PET-OMat) chose its cut and starting positions, from which r²SCAN relaxed it. A reconstruction may have been missed, and no other thickness was tried."], "values": {"surface_energy_J_per_m2": 1.67, "work_function_eV": 4.1, "tensile_surface_stress_averaged_over_directions_N_per_m": 1.7, "outer_atoms_move_out_from_slab_middle_A": {"Zr": {"least": -0.28, "greatest": 0.08}, "C": -0.05}}, "structure": {"cell": {"a": 10.449, "b": 7.726, "c": 4.971, "beta": 90.72}, "sites": [["Zr", "4i", 0.1755, 0, 0.7437], ["Zr", "4i", 0.3924, 0, 0.2483], ["Zr", "8j", 0.1025, 0.2082, 0.2404], ["C", "4i", 0.3887, 0, 0.7458], ["N", "2a", 0, 0, 0]], "relaxed_in": "r²SCAN", "starting_structure": "a calculated one from the Alexandria database", "slab": {"atoms": 33, "thickness_A": 14.9, "surface_cell": {"a": 6.5, "b": 6.5, "gamma": 107.0}}}, "ground_state": {"method": "r²SCAN", "program": "dft", "energy_above_hull_meV_per_atom": 102, "magnetic_order": "none"}, "run_times": {"this_property": ["The learned potential PET-OMat, first guess at the structure, which DFT may not use (11 atoms): 10 s on 4 vCPUs (AMD EPYC).", "The learned potential PET-OMat, screening and relaxations of candidate slabs, 3 runs (at most 112 atoms): from 49 s (1 face) to 4.8 min (12 faces) on 16 vCPUs (AMD EPYC), summing to 7.2 min.", "r²SCAN relaxation in a fixed cell, 4 runs (cell with vacuum): from 25 s (33 atoms, 36 k-points, 5 steps) to 1.9 min (44 atoms, 25 k-points, 14 steps) on 16 vCPUs, summing to 3.5 min.", "r²SCAN single point, 8 runs: from 27 s (22 atoms, 77 k-points, cell with vacuum) to 1.7 min (44 atoms, 49 k-points, cell with vacuum) on 16 vCPUs, summing to 7.0 min.", "Together these used 4.7 vCPU-hours.", "These runs were for 4 cuts of its faces together."]}}